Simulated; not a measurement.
{"material": "amorphous Ga₂O₃", "defect": "W in place of Ga", "method": "These results are calculated by density functional theory, in the hybrid HSE06 unless a key names another functional. The film is modelled by 6 periodic cells, with no surface, which were chosen from 8 for a low energy and a wide gap. First the learned potential PET-MAD-S 1.6 quenched them from the melt at about 50 K/ps, with springs to keep hot anions from pairing. r²SCAN then aged each by keeping whichever of over 100 local disturbances lowered it, and r²SCAN+rVV10 relaxed it to zero stress. Plain r²SCAN then relaxed its atoms once more. Each site is a random Ga atom of a cell. The film only relaxes about the defect, and isn't melted or annealed with it, so an impurity that was there during growth may be bonded otherwise. Our plane-wave PAW DFT code relaxed each charge at fixed volume and spin, first in r²SCAN (500 eV) from distorted starts and from the neighbouring charges' structures, and then in HSE06 (450 eV) from the best of those, at the k-point (¼, ¼, ¼), with Γ too for the band edges. Spin–orbit coupling and zero-point motion are left out. Charged cells have Kumagai and Oba's correction, and vertical levels that of Gake et al., both in our own code, with the film's dielectric constants from perturbation theory in r²SCAN, at Γ in one to three of its cells.", "known_error": "In our tests, mostly on vacancies, H and main-group guests in oxides and nitrides, a site's thermodynamic level in HSE06 moved by 0.05 eV in VASP at the same structures (root mean square), by 0.2 in a cell four times as large, and by 0.2 with 60% more starts, which moved a mean of six sites by 0.1. Most hardly moved, and a few by 1 eV or more. Those starts moved HSE06's vertical levels by 0.4 eV, and formation energies in both HSE06 and r²SCAN by 0.2, apart from two sites in Si₃N₄. Where we compared them, HSE06's gaps of such cells lay from about 1.5 eV under measured ones (SiO₂ and AlN) to about 1 over (Nb₂O₅), so whether a level near an edge is in a real film's gap isn't settled.", "check_against_measurements": "In HSE06, eleven vertical levels in amorphous oxides were 0.9 eV from measured absorption, photoemission and detrapping energies (root mean square), which misses our bar of 0.6, though an absorption also has the attraction that these leave out. The error in a change was 1.2 eV, against 2.1 for predicting none. HSE06's thermodynamic levels in two silicate glasses failed against redox potentials in melts: under 80% of pairs were in order, and changes were worse than predicting none. A melt compensates each charge and these cells don't, and the errors follow the defect's charge, by about 1 eV for each unit.", "definitions": "A level is the Fermi level at which two relaxed charges are equal in energy, whatever barrier lies between them. A vertical level keeps the atoms of its first charge, and has no attraction between electron and hole. Each method's edges are its own highest filled and lowest empty levels of the same cell with nothing added. They can be tail states, and they and the film's own traps can lie on the miscoordinated atoms that a fast quench leaves. U is the level at which a charge gains an electron less that at which it loses one. It is given only at sites where every carrier is on or beside the defect, and the spin on the W changes in both steps with no bond between anions made or broken, so its mean needn't be the difference of the mean levels. A carrier counts as spread if under about half of it lies in a sphere of 15 atoms' volume. So small a cell can't hold a shallow, hydrogen-like state. A state with no unpaired electron is spin-restricted. Each method has its own state of each charge, which is the lowest that it found, except that one with a spread carrier has to be 0.7 eV lower to count, and one with a carrier trapped elsewhere 0.5 eV. Charges that weren't tried can be lower, as the film itself can trap further carriers. A bond is any contact within 0.45 Å of the covalent radii's sum that no third atom bridges at over 80°. Formation energies have the Fermi level at the method's own valence edge, and exchange atoms with bcc W and α-Ga. They leave out what the glass itself gained, where undoing the defect shows a gain. If the W held all the change, its formal valence would be the charge plus 3.", "charges_tried": ["+3", "+2", "+1", "0", "−1"], "sites": 6, "levels": [{"charges": "+3/+2", "above_valence_edge_in_hse06_ev": {"mean": 2.69, "standard_deviation": 0.24, "sites": 6}, "below_conduction_edge_in_hse06_ev": {"mean": 1.05, "standard_deviation": 0.19, "sites": 6}, "above_valence_edge_by_site_in_hse06_ev": [2.86, 2.63, 2.99, 2.47, 2.83, 2.39], "above_valence_edge_in_r2scan_ev": {"mean": 1.99, "standard_deviation": 0.28, "sites": 6}}, {"charges": "+2/+1", "above_valence_edge_in_hse06_ev": {"mean": 3.38, "standard_deviation": 0.31, "sites": 6}, "below_conduction_edge_in_hse06_ev": {"mean": 0.37, "standard_deviation": 0.33, "sites": 6}, "above_valence_edge_by_site_in_hse06_ev": [3.13, 3.54, 3.46, 3.75, 3.48, 2.91], "above_valence_edge_in_r2scan_ev": {"mean": 2.57, "standard_deviation": 0.34, "sites": 6}, "notes_on_hse06": ["At 1 of the 6 sites it lies above the conduction edge, so charge +1 is at best metastable."]}, {"charges": "+1/0", "above_valence_edge_in_hse06_ev": {"mean": 3.93, "standard_deviation": 0.31, "sites": 6}, "below_conduction_edge_in_hse06_ev": {"mean": -0.18, "standard_deviation": 0.31, "sites": 6}, "above_valence_edge_by_site_in_hse06_ev": [3.73, 4.2, 4.35, 3.62, 3.65, 4.04], "above_valence_edge_in_r2scan_ev": {"mean": 2.93, "standard_deviation": 0.43, "sites": 5}, "notes_on_hse06": ["At 3 of the 6 sites it lies above the conduction edge, so charge 0 is at best metastable.", "At 1 of the 6 sites neither charge is the lowest anywhere in the gap."]}, {"charges": "0/−1", "above_valence_edge_in_hse06_ev": {"mean": 4.4, "standard_deviation": 0.24, "sites": 5}, "below_conduction_edge_in_hse06_ev": {"mean": -0.65, "standard_deviation": 0.31, "sites": 5}, "above_valence_edge_by_site_in_hse06_ev": [4.17, null, 4.35, 4.67, 4.18, 4.64], "above_valence_edge_in_r2scan_ev": {"mean": 3.46, "standard_deviation": 0.28, "sites": 5}, "notes_on_hse06": ["At 5 of the 6 sites it lies above the conduction edge, so charge −1 is at best metastable.", "At 1 of the 6 sites there is no value, as a carrier is spread over the cell at charge −1."]}, {"charges": "+2/0", "above_valence_edge_in_hse06_ev": {"mean": 3.65, "standard_deviation": 0.2, "sites": 6}, "below_conduction_edge_in_hse06_ev": {"mean": 0.09, "standard_deviation": 0.23, "sites": 6}, "above_valence_edge_by_site_in_hse06_ev": [3.43, 3.87, 3.91, 3.68, 3.57, 3.47], "above_valence_edge_in_r2scan_ev": {"mean": 2.73, "standard_deviation": 0.28, "sites": 5}, "notes_on_hse06": ["At 3 of the 6 sites it lies above the conduction edge, so charge 0 is at best metastable."]}], "vertical_levels": [{"from_charge": "+3", "to_charge": "+2", "above_valence_edge_in_hse06_ev": {"mean": 3.8, "standard_deviation": 0.1, "sites": 5}, "below_conduction_edge_in_hse06_ev": {"mean": -0.04, "standard_deviation": 0.09, "sites": 5}, "above_valence_edge_by_site_in_hse06_ev": [3.79, 3.8, 3.87, null, 3.89, 3.64], "notes_on_hse06": ["At 3 of the 6 sites it lies within the conduction band.", "At 1 of the 6 sites there is no value, as a carrier lay away from the defect, the orbital nearest the gap wasn't the defect's, the changed state wasn't found on it, or a calculation failed. The mean leaves such sites out."]}, {"from_charge": "+2", "to_charge": "+3", "above_valence_edge_in_hse06_ev": {"mean": 1.27, "standard_deviation": 0.45, "sites": 6}, "below_conduction_edge_in_hse06_ev": {"mean": 2.48, "standard_deviation": 0.4, "sites": 6}, "above_valence_edge_by_site_in_hse06_ev": [1.82, 1.24, 1.23, 1.03, 1.7, 0.58]}, {"from_charge": "+2", "to_charge": "+1", "above_valence_edge_in_hse06_ev": {"mean": 4.0, "sites": 1}, "below_conduction_edge_in_hse06_ev": {"mean": -0.3, "sites": 1}, "above_valence_edge_by_site_in_hse06_ev": [null, null, null, null, null, 4.0], "notes_on_hse06": ["At 5 of the 6 sites there is no value, as a carrier lay away from the defect, the orbital nearest the gap wasn't the defect's, the changed state wasn't found on it, or a calculation failed. The mean leaves such sites out.", "At 1 of the 6 sites it lies within the conduction band."]}, {"from_charge": "+1", "to_charge": "+2", "above_valence_edge_in_hse06_ev": {"mean": 1.96, "standard_deviation": 0.17, "sites": 6}, "below_conduction_edge_in_hse06_ev": {"mean": 1.78, "standard_deviation": 0.18, "sites": 6}, "above_valence_edge_by_site_in_hse06_ev": [1.78, 2.01, 2.2, 1.91, 2.09, 1.8]}, {"from_charge": "0", "to_charge": "+1", "above_valence_edge_in_hse06_ev": {"mean": 2.66, "standard_deviation": 0.55, "sites": 6}, "below_conduction_edge_in_hse06_ev": {"mean": 1.08, "standard_deviation": 0.53, "sites": 6}, "above_valence_edge_by_site_in_hse06_ev": [2.75, 3.21, 3.32, 2.24, 1.91, 2.55]}, {"from_charge": "−1", "to_charge": "0", "above_valence_edge_in_hse06_ev": {"mean": 2.97, "standard_deviation": 0.47, "sites": 5}, "below_conduction_edge_in_hse06_ev": {"mean": 0.79, "standard_deviation": 0.5, "sites": 5}, "above_valence_edge_by_site_in_hse06_ev": [3.14, null, 2.61, 3.67, 2.48, 2.94], "notes_on_hse06": ["At 1 of the 6 sites there is no value, as a carrier lay away from the defect, the orbital nearest the gap wasn't the defect's, the changed state wasn't found on it, or a calculation failed. The mean leaves such sites out."]}], "u_by_charge_in_hse06_ev": {"+2": {"mean": 0.68, "standard_deviation": 0.36, "sites": 6}, "+1": {"mean": 0.55, "standard_deviation": 0.47, "sites": 6}, "0": {"mean": 0.52, "standard_deviation": 0.38, "sites": 5}}, "states_in_hse06": [{"charge": "+3", "sites_where_it_is_the_lowest_of_the_charges_tried_somewhere_in_the_gap": 6, "sites_by_unpaired_electrons": {"0": 6}, "bonds_of_the_added_W": {"O": {"mean_number": 5.8, "mean_length_angstrom": 1.92}}, "formation_energy_in_r2scan_ev": {"mean": -5.04, "standard_deviation": 0.6, "sites": 6}}, {"charge": "+2", "sites_by_where_its_carriers_lie": {"on or beside the defect": 6}, "sites_where_it_is_the_lowest_of_the_charges_tried_somewhere_in_the_gap": 6, "sites_by_unpaired_electrons": {"1": 6}, "sites_by_element_with_most_spin": {"W": 6}, "spin_on_the_added_W_where_the_state_has_unpaired_electrons": {"mean": 0.73, "standard_deviation": 0.02, "sites": 6}, "bonds_of_the_added_W": {"O": {"mean_number": 5.8, "mean_length_angstrom": 1.97}}, "formation_energy_in_r2scan_ev": {"mean": -3.04, "standard_deviation": 0.42, "sites": 6}}, {"charge": "+1", "sites_by_where_its_carriers_lie": {"on or beside the defect": 6}, "sites_where_it_is_the_lowest_of_the_charges_tried_somewhere_in_the_gap": 5, "sites_by_unpaired_electrons": {"2": 6}, "sites_by_element_with_most_spin": {"W": 6}, "spin_on_the_added_W_where_the_state_has_unpaired_electrons": {"mean": 1.47, "standard_deviation": 0.02, "sites": 6}, "bonds_of_the_added_W": {"O": {"mean_number": 5.8, "mean_length_angstrom": 2.02}}, "formation_energy_in_r2scan_ev": {"mean": -0.48, "standard_deviation": 0.24, "sites": 6}}, {"charge": "0", "sites_by_where_its_carriers_lie": {"on or beside the defect": 6}, "sites_where_it_is_the_lowest_of_the_charges_tried_somewhere_in_the_gap": 2, "sites_by_unpaired_electrons": {"3": 3, "1": 3}, "sites_by_element_with_most_spin": {"W": 6}, "spin_on_the_added_W_where_the_state_has_unpaired_electrons": {"mean": 1.48, "standard_deviation": 0.77, "sites": 6}, "bonds_of_the_added_W": {"O": {"mean_number": 5.7, "mean_length_angstrom": 2.05}, "Ga": {"mean_number": 0.3, "mean_length_angstrom": 2.57}}, "formation_energy_in_r2scan_ev": {"mean": 2.47, "standard_deviation": 0.51, "sites": 5}}, {"charge": "−1", "sites_by_where_its_carriers_lie": {"on or beside the defect": 5, "some spread over the cell": 1}, "sites_where_it_is_the_lowest_of_the_charges_tried_somewhere_in_the_gap": 0, "sites_by_unpaired_electrons": {"0": 3, "2": 2}, "sites_by_element_with_most_spin": {"W": 2}, "spin_on_the_added_W_where_the_state_has_unpaired_electrons": {"mean": 1.54, "standard_deviation": 0.11, "sites": 2}, "bonds_of_the_added_W": {"O": {"mean_number": 5.6, "mean_length_angstrom": 2.08}, "Ga": {"mean_number": 1.0, "mean_length_angstrom": 2.59}}, "formation_energy_in_r2scan_ev": {"mean": 5.93, "standard_deviation": 0.6, "sites": 5}}], "film": {"cells": 6, "atoms_in_a_cell": {"Ga": 42, "O": 63}, "atoms_of_all_its_cells_by_number_of_bonds_in_r2scan": {"Ga": {"4": 111, "5": 120, "6": 21}, "O": {"2": 10, "3": 322, "4": 46}}, "density_in_r2scan_rvv10_g_per_cm3": 5.35, "static_dielectric_constant_in_r2scan": 11.3, "electronic_dielectric_constant_in_r2scan": 3.55, "gap_in_hse06_ev": 3.75, "gap_in_r2scan_ev": 2.55, "cells_found_to_trap_one_hole_stably_with_nothing_added_in_hse06": "6 of 6", "level_of_that_hole_above_valence_edge_in_hse06_ev": {"mean": 0.84, "standard_deviation": 0.19, "sites": 6}, "cells_found_to_trap_one_electron_stably_with_nothing_added_in_hse06": "0 of 6"}, "run_times": ["a batch of r²SCAN relaxations in our DFT code, 142 runs (105 atoms): 14 to 1,721 s each on 16 vCPUs (AMD EPYC, Intel Xeon).", "a batch of r²SCAN single points in our DFT code, 6 runs (105 atoms): 9 to 13 s each on 16 vCPUs (AMD EPYC).", "a batch of HSE06 relaxations in our DFT code, 55 runs (105 atoms): 51 to 2,544 s each on 16 vCPUs (AMD EPYC).", "a batch of HSE06 single points in our DFT code, 12 runs (105 atoms): 29 to 1,433 s each on 16 vCPUs (AMD EPYC)."]}